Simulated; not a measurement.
{"film": "amorphous In–Ga–Zn oxide (In:Ga:Zn = 3:1:2)", "defect": "one added H", "method": "Plane-wave PAW DFT in VASP 6.6.1, with the potentials In_d, Ga_d_GW, Zn, O and H, at 450 eV, in a periodic amorphous cell of about 72 metal atoms, made self-consistent at the one k-point (¼, ¼, ¼). Each run begins with a rough one in PBEsol, which in a charged cell gives a BRMIX warning, as it starts from neutral atoms. Every run is a single point at a structure that r²SCAN relaxed in our DFT code, in a cell that a learned potential had quenched. A defect's structure is a minimum from a search about one site. It needn't be the lowest there, nor its charge the stable one. The cell has one defect for about 100 O, and a uniform background cancels any charge. Its O are matched to the perfect film's by the least movement, which also names any vacant site, and a distance from the defect is from the nearest of that site and its H. r²SCAN and LAK are meta-GGAs, and HSE06 is a screened hybrid. A quadrupole coupling, as NMR sees it, is C_Q = eQV_zz/h, where V_zz is the largest principal value in size of the electric field gradient at the nucleus, with the atoms at rest and no spin. η is that tensor's asymmetry, from 0 to 1, and near 1 the sign of C_Q means little. Q is 2.85783 for ²H, −25.58 for ¹⁷O, 772 for ¹¹⁵In, 107 for ⁷¹Ga and 122 for ⁶⁷Zn, in mb (Pyykkö, Mol. Phys. 116, 1328, 2018), the last good to 8%. The cores are frozen, so their polarisation is left out. The atoms described are any H, any hydroxyl's O, the nearest metal to any H on metal and, where electrons are trapped, the nearby metal or pair of metals whose spheres gain most s electrons in r²SCAN. Beside an H, those must also match the metals that hold the electrons in our DFT code. If that leaves no O or no metal, the most changed one is added, which is that within 4 Å whose 1s level the defect moves most, up or down. In, Ga and Zn count as bonded to O within 2.65, 2.35 and 2.5 Å, and to H within 2.45, 2.2 and 2.25, and H to O within 1.3.", "film's_making": "The film is modelled by 7 cubic, periodic and stoichiometric cells of 168 atoms, with no surface and no hydrogen of their own. A learned potential cooled each from a melt, at 10 K/ps from 1,900 to 700 K, at no pressure. 1 more of this film's cells was dropped for beginning to crystallise. r²SCAN relaxed the cells to zero pressure, though a cube keeps a shear stress of about 1 GPa, and aged them: it put a vacancy (neutral, and +2) or a proton at each O, or a hydride beside each metal atom, relaxed, undid that and relaxed again, and kept any form that was over 0.04 eV lower with no O–O or metal–metal bond. A wider search can still find lower ones. A sputtered or ALD film isn't made so, and its structure may differ.", "known_errors": "Against PySCF's r²SCAN with all electrons in 11 small molecules, the gradients at In, Ga and Zn were on average 10 to 12% too small with the usual potentials, and 2 to 4% with semicore ones, which free the next s and p shells. With either they were about 4% too small at O, and 3% too large at H. In four cells of amorphous InGaZnO₄, semicore potentials raised In's by 10%, Ga's by 9% and Zn's by 4%. No value here is corrected for that. In five defects' cells with the usual potentials, a cutoff of 600 eV or four k-points moved an element's in r²SCAN by under 1% on average. No larger cell was tried, and no second code has repeated a film.", "lab_check": "Against seven measured couplings of Zn, Ga and O in crystalline oxides and hydroxides, r²SCAN's median miss was 20%, which misses our bar of 15%, LAK's 20% and HSE06's 18%. r²SCAN's were 20 to 26% too small at three Ga, 43% at the one Zn, and up to 17% too large at three O. With semicore potentials, which we tried afterwards, its median miss was 18%. We found none at In or H, or in a film.", "series": "Quadrupole couplings: added H atoms in amorphous In–Ga–Zn oxide (In:Ga:Zn = 3:1:2)", "cell": {"name": "cell 4, site 73", "atoms_with_no_defect": "In36 Ga12 Zn24 O96", "side_Å": 12.93, "film's_density_g/cm³": 6.19}, "charge": "−1", "hydrogen_is": "a hydroxyl", "atoms_within_4_Å_of_the_defect_or_described_below,_by_their_numbers_in_this_cell,_xyz_in_Å": "H 168: 0.00 0.00 0.00; O 88: -0.61 0.73 -0.24; O 142: -0.04 -1.87 -0.22; Zn 67: -1.86 -1.14 -0.28; In 6: 0.96 2.20 -0.51; O 77: 2.07 0.95 0.97; In 3: -1.75 1.49 1.44; O 157: -2.76 -0.45 1.34; O 73: -0.65 0.60 3.02; Ga 46: 0.57 -2.64 -1.82; Ga 37: 0.55 -2.99 1.16; O 148: 1.73 1.23 -2.49; In 24: 1.43 0.22 3.05; Zn 49: -1.63 -1.21 2.79; O 154: -0.24 3.23 1.29; O 119: -2.77 -0.85 -1.95; O 162: -0.06 -2.26 2.74; In 18: 3.19 -1.08 1.27; O 79: 2.18 -1.85 -2.23; O 166: -0.12 3.29 -1.99; O 144: 2.31 -3.10 0.72; Zn 58: -1.67 -0.45 -3.58", "about_this_form": ["This form is a minimum in r²SCAN, but not in HSE06. Relaxing it in HSE06 in our DFT code led to another structure, with a move of 0.8 Å and a formation energy about 0.2 eV lower. All values here, HSE06's included, are at r²SCAN's structure.", "In r²SCAN this form's highest filled level lies over the conduction edge or within 0.3 eV of it, so in a larger cell the band may take its electrons.", "The perfect film here is a lower form of the cell, to which the search for this defect led.", "Its H is bonded as at charge +1, and metals nearby trap the two further electrons. Except in Ga-rich films with no In, such forms nearly always lie over their site's form at +1 in HSE06, even with the Fermi level at the conduction edge.", "The film doesn't go back once this defect is undone, so its changes include a lasting rearrangement."], "nuclei": [{"nucleus": "²H of atom 168", "is": "a hydroxyl's H", "neighbours_(and_how_many_O_each_metal_has)": "nearest O at 0.981 and 1.88 Å; its O has In at 2.16 Å (6 O), In at 2.17 Å (6 O), Zn at 2.25 Å (5 O)", "C_Q_MHz": {"r²SCAN": 0.246, "LAK": 0.244, "HSE06": 0.247}, "η": {"r²SCAN": 0.09, "LAK": 0.09, "HSE06": 0.09}}, {"nucleus": "¹⁷O of atom 88", "is": "a hydroxyl's O", "neighbours_(and_how_many_O_each_metal_has)": "In at 2.16 Å (6 O), In at 2.17 Å (6 O), Zn at 2.25 Å (5 O); H at 0.981 Å", "from_the_defect_Å": 0.98, "in_the_perfect_film": "Zn at 1.90 Å (4 O), In at 2.03 Å (6 O), In at 2.07 Å (6 O)", "moved_from_there_Å": 0.22, "in_the_perfect_film_in_r²SCAN": {"C_Q_MHz": 4.57, "η": 0.44}, "C_Q_MHz": {"r²SCAN": -5.42, "LAK": -5.75, "HSE06": -5.41}, "η": {"r²SCAN": 0.67, "LAK": 0.57, "HSE06": 0.7}}, {"nucleus": "¹¹⁵In of atom 24", "is": "a metal with a share of the trapped electrons", "neighbours": "O at 2.11, 2.17 and 2.30 Å; nearest metal In at 2.82 Å", "from_the_defect_Å": 3.38, "in_the_perfect_film": "O at 2.06, 2.10, 2.13, 2.13 and 2.35 Å; nearest metal In at 3.17 Å", "moved_from_there_Å": 0.79, "s_electrons_gained_in_r²SCAN": 0.2, "in_the_perfect_film_in_r²SCAN": {"C_Q_MHz": 126, "η": 0.69}, "C_Q_MHz": {"r²SCAN": 331, "LAK": 329, "HSE06": 341}, "η": {"r²SCAN": 0.81, "LAK": 0.89, "HSE06": 0.85}}, {"nucleus": "¹¹⁵In of atom 18", "is": "a metal with a share of the trapped electrons", "neighbours": "O at 2.05, 2.08, 2.27, 2.33 and 2.59 Å; nearest metal In at 2.82 Å", "from_the_defect_Å": 3.59, "in_the_perfect_film": "O at 2.08, 2.08, 2.13, 2.26, 2.28 and 2.38 Å; nearest metal Zn at 3.12 Å", "moved_from_there_Å": 0.18, "s_electrons_gained_in_r²SCAN": 0.07, "in_the_perfect_film_in_r²SCAN": {"C_Q_MHz": -277, "η": 0.88}, "C_Q_MHz": {"r²SCAN": 240, "LAK": 243, "HSE06": 252}, "η": {"r²SCAN": 0.75, "LAK": 0.79, "HSE06": 0.76}}], "other_atoms_within_4_Å": {"columns": "the atom (and its neighbours), its distance from the defect in Å, C_Q in MHz in the perfect film in r²SCAN, the same here in r²SCAN, LAK and HSE06, and η here in r²SCAN", "rows": ["O 142 (Ga2Zn, was InGa2) 1.88 4.59 4.19 3.92 4.34 0.28", "Zn 67 (5 O, was 4 O) 2.20 21.3 15.3 15.8 15.9 0.42", "In 6 (6 O) 2.45 -338 294 291 311 0.20", "O 77 (In3Zn) 2.47 2.75 2.00 1.82 2.06 0.72", "In 3 (6 O) 2.71 194 -211 -210 -221 0.36", "O 157 (InZn4, was InZn3) 3.11 -0.82 0.88 0.75 0.99 0.14", "O 73 (In2GaZn) 3.15 -2.01 -1.79 -1.63 -1.90 0.38", "Ga 46 (4 O) 3.25 -13.3 -15.7 -15.8 -16.4 0.97", "Ga 37 (4 O) 3.25 19.7 -16.0 -16.0 -16.7 0.49", "O 148 (In2Zn2) 3.27 -3.33 -3.24 -3.03 -3.39 0.68", "Zn 49 (4 O) 3.45 -20.7 23.3 23.7 23.7 0.92", "O 154 (In3Ga) 3.48 -2.99 -3.33 -3.19 -3.43 0.22", "O 119 (GaZn3) 3.49 2.59 3.38 3.14 3.51 0.68", "O 162 (InGaZn) 3.55 6.55 4.46 4.28 4.68 0.62", "O 79 (Ga2Zn) 3.63 5.52 6.13 5.75 6.31 0.92", "O 166 (InZn2) 3.84 2.47 2.40 2.23 2.52 0.66", "O 144 (InGaZn, was In3) 3.93 3.60 5.08 4.83 5.20 0.12", "Zn 58 (4 O) 3.97 30.3 22.8 23.4 23.0 0.40"]}, "run_times": ["r²SCAN ground state, with core levels and field gradients, in VASP, 2 runs (168 to 169 atoms): 706 to 818 s each on 16 vCPUs (AMD EPYC, Intel Xeon).", "LAK ground state, with core levels and field gradients, in VASP (169 atoms): 673 s on 16 vCPUs (Intel Xeon).", "HSE06 ground state, with core levels and field gradients, in VASP (169 atoms): 2,588 s on 16 vCPUs (Intel Xeon)."]}